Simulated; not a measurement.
{"formula": "Y2W3O12", "space_group": "Pbcn", "property": "point defect", "of": {"defect": "Pr on Y's site"}, "method": {"name": "HSE06 supercell at one k-point, with the atoms held where r²SCAN left them after a search in PBEsol, and corrected for its size, with the 4f electrons of Pr held in the core, as many as Pr³⁺ has", "program": "VASP 6.6.1, with our DFT code for the band gap and the permittivities, and pydefect 0.10.1 for the correction", "known_error": "This sort of defect wasn't checked systematically, but donors' levels deeper than 0.1 eV were 0.3 eV from measured ones on average, and anion vacancies' 0.5 eV; any level at which the 4f shell of Pr gains or loses an electron is missing, and so is any charge that needs one."}, "notes": ["Charges from +2 to −2 were calculated, in a supercell of 68 atoms whose images lie 10.1 Å apart. There, at one mean-value k-point, away from Γ, VASP relaxed 15 defect structures with PBEsol, and then, with r²SCAN, the best at each charge that the defect held. A relaxation stops, often at its first step in the second functional, once it is predicted to gain under 4 meV more in the first or 8 meV in the second, and that gain is counted. One that runs out of steps may have up to 50 meV left. The size correction (after Kumagai and Oba) uses a static permittivity of 5.9 to 6.3 by axis.", "An electron that might trap itself beside it wasn't sought.", "The remaining notes are on the crystal's structure and ground state.", "A real form can lie above another if it is made at high pressure or temperature. DFT can also misrank two forms, as r²SCAN puts rutile above anatase, and hcp Co above bcc.", "In a wide-gap oxide of Ti, V, Nb, Ta, Mo or W, the gap in r²SCAN is typically 0 to 15% below the measured edge of absorption, by our tests."], "caution": "Some of these results are doubtful; see the notes after them.", "structure": {"cell": {"a": 14.05, "b": 10.05, "c": 10.158}, "sites": [["Y", "8d", 0.1179, 0.2508, 0.032], ["W", "4c", 0, 0.5256, 0.25], ["W", "8d", 0.143, 0.1085, 0.3844], ["O", "8d", 0.0329, 0.1802, 0.431], ["O", "8d", 0.0616, 0.3727, 0.8646], ["O", "8d", 0.0831, 0.4232, 0.1662], ["O", "8d", 0.139, 0.0658, 0.9121], ["O", "8d", 0.1627, 0.1394, 0.2145], ["O", "8d", 0.236, 0.18, 0.4794]], "relaxed_in": "r²SCAN", "starting_structure": "a calculated one from the Materials Project"}, "values": {"stable_charges": null, "transition_levels": null}, "ground_state": {"method": "r²SCAN", "program": "our DFT code", "energy_above_hull_meV_per_atom": 17, "magnetic_order": "none"}, "notes_on_the_results": {"notes": ["VASP then ran HSE06 on two of the defect's structures and on the perfect cell, with the atoms held. Those are the states that were stable in r²SCAN or might become so, and the hybrid hasn't tested any other charge. The valence-band top is the perfect cell's highest level, moved by r²SCAN's step from its k-point to the true top, and the gap of 6.2 eV is HSE06's by our DFT code. These values leave out spin–orbit coupling, which narrows the ground state's gap by 0.02 eV.", "Its levels in HSE06 aren't settled, since the study in r²SCAN, with self-interaction taken out, traps a hole on it, and the hybrid binds it less than that study does, and by under 0.6 eV if at all, on a structure from that study.", "Counting from the valence-band top, the study from r²SCAN's energies, in the same gap, has (+1/0) at 0.72 eV. That study's energy at a charge of +1 isn't plain r²SCAN's, whose self-interaction tends to spread a carrier. The trapped hole's energy is taken from its orbital, as calculated in the same structure without that carrier. Not all of that study's levels are settled.", "These further numbers aren't settled. By HSE06's own states, at +1 and 0, (+1/0) lies 0.14 eV above the valence-band top.", "The remaining notes are on the crystal's structure and ground state.", "The crystal lies 17 meV per atom above another structure of this formula, one built by analogy in space group C2/c."]}, "run_times": {"this_property": ["Our DFT code, r²SCAN single point (68 atoms, 8 k-points): 15 s on 16 vCPUs (AMD EPYC).", "Our DFT code, HSE06 single point with band energies (68 atoms, 4 k-points, bands at 3 k-points): 12 min on 32 vCPUs (AMD EPYC).", "Our DFT code, r²SCAN single point with band energies (68 atoms, 18 k-points, bands at 4 k-points): 21 s on 16 vCPUs (AMD EPYC).", "Our DFT code, r²SCAN DFPT Γ-point phonons, permittivity and Born charges with their ground state (68 atoms, 8 k-points, further k-points of its own for the field's response): 7.8 min on 16 vCPUs (AMD EPYC).", "pydefect, finite-size charge corrections, 20 runs: 2 to 9 s each on 4 vCPUs (Intel Xeon), summing to 78 s.", "Its runs, timed or not, include those on the perfect crystal, and the semilocal search for the defect's structures."]}}